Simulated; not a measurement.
{"formula": "EuBr3·6H2O", "space_group": "P2/c", "property": "magnetic ground state among collinear orders", "method": {"name": "r²SCAN+rVV10", "program": "dft", "known_error": "On compounds whose moments are Eu's in our tests, it told rightly whether a magnet has a net moment or is an antiferromagnet in 40 of 65, gave a net moment to 25 of the 51 antiferromagnets, and gave moments to all 6 that have no magnetic order. Its competing phases and elements may have used any of our builds. Put on one zero, their energies agreed within 0.13 meV per atom in nine of ten, but about one magnetic run in fifty ended in another state."}, "notes": ["The moments are spins alone, and a site's is that within a sphere whose radius is about 0.4 of its atom's shortest bond.", "r²SCAN puts Eu's filled 4f levels too high, which narrows the gap of a compound of divalent Eu or closes it, and its volume can be 5% too small. It also binds trivalent Eu too weakly, by about 0.6 eV for each Eu atom beyond its usual error, in our test against measurement.", "Beside the open 4f shell of trivalent Ce, Eu or Yb, the gap in r²SCAN+rVV10 usually opens at the 4f levels, and was 4 to 8 times too narrow in our tests on five oxides."], "caution": "Some of these results are doubtful; see the notes after them.", "structure": {"cell": {"a": 8.026, "b": 6.736, "c": 12.452, "beta": 127.16}, "sites": [["Eu", "2e", 0, 0.169, 0.25], ["O", "4g", 0.0524, 0.4251, 0.1404], ["O", "4g", 0.2739, 0.0715, 0.2306], ["O", "4g", 0.3285, 0.3148, 0.434], ["H", "4g", 0.0322, 0.4536, 0.8908], ["H", "4g", 0.1935, 0.4707, 0.1778], ["H", "4g", 0.2532, 0.1018, 0.1463], ["H", "4g", 0.3319, 0.0622, 0.7535], ["H", "4g", 0.3667, 0.3408, 0.5235], ["H", "4g", 0.4563, 0.2642, 0.4509], ["Br", "2f", 0.5, 0.6355, 0.25], ["Br", "4g", 0.2002, 0.1595, 0.9469]], "relaxed_in": "r²SCAN+rVV10", "starting_structure": "a measured one from the Crystallography Open Database"}, "values": {"magnetic_order": "ferromagnetic", "kind_of_order_is_decided_in_this_method": false, "net_moment_μB_per_formula_unit": 6.0, "magnetisation_T": 0.26, "site_moments_μB": {"Eu": 6.02}, "list_of_orders": [{"order": "parallel spins", "energy_meV_per_magnetic_atom": 0}, {"order": "spins opposed in none of the Eu–Eu pairs at 6.63 Å, all at 6.74 Å and none at 6.93 Å", "energy_meV_per_magnetic_atom": 0.1}, {"order": "spins opposed in all of the Eu–Eu pairs at 6.63 Å, none at 6.74 Å and none at 6.93 Å", "energy_meV_per_magnetic_atom": 0.1}, {"order": "spins opposed in all of the Eu–Eu pairs at 6.63 Å, all at 6.74 Å and none at 6.93 Å", "energy_meV_per_magnetic_atom": 0.2}]}, "ground_state": {"method": "r²SCAN+rVV10", "program": "dft", "energy_above_hull_meV_per_atom": 0}, "notes_on_the_results": {"notes": ["By their coarse meshes of k-points, the list's energies can be several meV off.", "The lowest orders that were compared lie within 1 meV per magnetic atom of each other, so in this method the crystal would order only below about 10 K, if at all, unless other pairs of spins couple more strongly.", "Its Eu has a moment of about 6 μB, which marks it as trivalent, or nearly so. The real trivalent ion has no moment in its ground state, since its orbital moment, which is left out here, cancels its spin. r²SCAN+rVV10 also puts its one empty majority-spin 4f level at or just above the Fermi level, which closes any real gap or makes it far too narrow.", "The magnetic order is undecided, since the lowest states are too close to rank with confidence. One of them has opposed spins and no net moment, and the values are for another.", "This is the lowest state found from ten collinear starts. The list's distances and energies, per Eu, are from rougher runs with fewer k-points, on the structure relaxed from parallel spins. With the full k-points, and relaxed only where that promised a gain, the best other state lies 0.1 meV per Eu higher. The list leaves out further states, from +0.4 up."]}}